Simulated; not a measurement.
{"formula": "SrGeS3", "space_group": "C2/m", "property": "electronic permittivity and Born charges", "method": {"name": "HSE06 perturbation theory, with the ions held, on the structure from r²SCAN+rVV10", "program": "dft", "known_error": "In our tests of HSE06 on 19 crystals without moments, the electronic permittivity was typically 2% from the measured one, and at worst 35% too low."}, "notes": ["The indices and the reflectance, at normal incidence, hold well below the gap and above the vibrations, and the polarisability is by Clausius and Mossotti's relation. A single permittivity is a mean over directions, and the single index and the reflectance follow from the mean electronic permittivity. The principal indices are listed lowest first, and the birefringence is their spread.", "Tensors have x along a and y in the plane of a and b, and a Born tensor is that of the atom at its site's listed position, with a row for each direction of the field. An element's sites are numbered in the structure's order.", "The structure's stability wasn't tested in HSE06.", "The remaining notes are on the crystal's structure and ground state.", "The gap in r²SCAN+rVV10 is typically 20 to 30% too narrow, by our tests."], "structure": {"cell": {"a": 11.668, "b": 9.028, "c": 4.565, "beta": 91.8}, "sites": [["Sr", "4i", 0.2101, 0, 0.7528], ["Ge", "4g", 0, 0.3251, 0], ["S", "4i", 0.398, 0, 0.2403], ["S", "8j", 0.1315, 0.2057, 0.2456]], "relaxed_in": "r²SCAN+rVV10", "starting_structure": "a calculated one from the Alexandria database"}, "values": {"electronic_permittivity": 4.9, "refractive_index": 2.21, "principal_refractive_indices": [2.098, 2.254, 2.281], "birefringence": 0.183, "reflectance_below_the_gap": 0.142, "electronic_polarisability_Å3_per_formula_unit": 16.2, "electronic_permittivity_tensor": [[5.01, 0, 0.34], [0, 5.08, 0], [0.34, 0, 4.59]], "born_charges_e": [{"site": "Sr", "mean": 2.75, "tensor": [[2.67, 0, 0.06], [0, 2.87, 0], [-0.01, 0, 2.71]]}, {"site": "Ge", "mean": 2.7, "tensor": [[2.76, 0, 0.62], [0, 3.26, 0], [0.62, 0, 2.08]]}, {"site": "S1", "mean": -1.57, "tensor": [[-1.62, 0, 0.39], [0, -1.93, 0], [0.39, 0, -1.16]]}, {"site": "S2", "mean": -1.94, "tensor": [[-1.9, 0.56, -0.53], [0.7, -2.1, 0.39], [-0.5, 0.23, -1.81]]}]}, "ground_state": {"method": "r²SCAN+rVV10", "program": "dft", "energy_above_hull_meV_per_atom": 37, "magnetic_order": "none"}, "run_times": {"this_property": ["HSE06 single point (10 atoms, 16 k-points): 9 s on 16 vCPUs (Intel Xeon).", "HSE06 DFPT permittivity and Born charges with their ground state (10 atoms, 16 k-points, further k-points of its own for the field's response): 80 s on 16 vCPUs (Intel Xeon).", "Together these used 24 vCPU-minutes."]}}